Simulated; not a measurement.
{"material": "amorphous SiO₂/largely crystalline HfO₂ with an oxide layer of Dy, at 3.6×10¹⁴ cations/cm²", "family": "thinner and thicker dipole layers between amorphous silica and largely crystalline hafnia", "design": {"dopant": "Dy", "codopant": null, "share": 50, "cations": 4}, "added_cations_1e14_per_cm2": {"Dy": 3.63}, "method": "Learned potentials made this structure. NEP89 quenched the two films, and PET-MAD relaxed them, and then, with every mass set to 25 u, melted the middle of the stack at 5000 K, held it at 3200 K for 4.5 ps, cooled it to 1400 K in 9 ps and then to 100 K, and relaxed it. r²SCAN in our DFT code at 500 eV (PAW, Γ point, dipole correction) then relaxed it for up to 12 steps, towards 0.12 eV/Å. Atoms tagged 0 stayed where the potentials put them, and those tagged 2 moved as one body. The undoped stacks' and crystalline oxides' values were calculated beforehand in our DFT code, with the same PAW files. A threshold shift is the vacuum step of a blank, which is the same stack with a layer of HfO₂, less this stack's. The learned potential is poor for open 4f shells, so it melted Y in place of Dy, and only the DFT relaxation tells the two apart. There Dy is trivalent, with its 4f electrons held in the core, so their levels are left out of the gap. The blank's layer has as many cations as this one. What HSE06 adds to the blank is taken from a blank with eight. No cell was tested for whether bonds still join the silica to the hafnia.", "check_against_measurements": "At this dose the method failed its check. With La, Al and Y, mean shifts from the blank were 0.165 V off, where predicting no shift gives 0.166, though the three came out in the measured order. From the stack with no layer, which wasn't the check's zero, they were 0.05 V off. The measured values were interpolated or scaled from other doses, and the other elements and quantities are unchecked at this one. Measured with Dy alone, in other stacks: about −0.25 V from a 1 nm cap, of which an unknown share reached the interface (Van Elshocht et al., Journal of Vacuum Science and Technology B 27, 209, 2009).", "limits": "There is no silicon channel, gate metal or fixed charge, and the layer was put at the interface by hand. The potentials have no explicit long-range electrostatics. PET-MAD's energies favour large dipoles more than r²SCAN's do, so it probably exaggerates differences between layers. The slab's free faces can set its gap. The melt's height is fixed by an assumed volume for each oxide, which the added thickness mostly repeats.", "note": "This is one small glass. Its step scatters from glass to glass by 0.6 to 1.2 V, depending on the layer, so only the mean of many is a prediction. A state's shares are as our DFT code divides it among the atoms, and another division would give other shares.", "caution": "Some of these results are doubtful; see the notes after them.", "zero_of_the_shifts": "The blank only adds HfO₂ to HfO₂, which should shift nothing, yet its vacuum step lies 0.21 ± 0.05 V from that of the stack with no layer, for an unknown cause. So the zero of these shifts is unsure by about that much, and those from the blank were mostly more negative than the measured ones. This layer's mean shift is negative from the blank and positive from the stack with no layer, so the calculation doesn't show which way it moves a threshold.", "threshold_shift_of_all_cells_V": {"mean": -0.096, "standard_error": 0.072, "cells": 127, "mean_from_the_stack_with_no_layer": 0.116}, "r2SCAN": {"vacuum_step_hafnia_less_silica_eV": -0.929, "slab_gap_eV": 4.179, "highest_filled_state_shares": {"Si": 0.0, "O": 0.96, "Hf": 0.04, "Dy": 0.0}, "lowest_empty_state_shares": {"Si": 0.02, "O": 0.46, "Hf": 0.16, "Dy": 0.37}, "threshold_shift_V": -0.649, "largest_force_left_eV_per_angstrom": 0.091, "dopants": {"Dy": {"effective_coordination_number": 5.02, "oxygen_bond_angstrom": 2.252, "share_of_its_oxygens_on_Si": 0.38, "share_of_its_oxygens_on_Hf": 0.62}}, "Si_O_Si_bridges": 44, "oxygens_on_one_Si": 8, "O_O_bonds": 0}, "structure_from_the_learned_potentials": {"cell_angstrom": [10.5, 10.5, 28.0], "elements": "Si O O O O Si O Si O O O O O O O O Si O O O O Si Si O Si Si Si Si O O O O O O O O O Si O O O Si Si O O O Si O Si Si Si Si O O Si O O O O O O O Si Si O O Si Si O Si O O O O O O O Hf O O O O O O Hf Hf Hf Hf Hf Hf Hf O O Hf Hf Hf Hf Hf Hf Hf Hf Hf Hf O O O O O Hf O O O Hf O O Hf O O O O O O O O O O O O O Hf O O Hf O O O O O Hf O O O O O Dy O Dy Dy O O O Dy O O", "tags": "0000011001100101111111111000100010000001101111100111010010010100111111102211121211121211122221211111122122122111212211122212221222112222111221121111111111", "positions_angstrom": [[9.438, 1.567, 7.374], [3.667, 6.087, 7.534], [10.252, 8.343, 5.754], [7.912, 2.169, 7.527], [0.241, 3.894, 8.655], [0.33, 8.168, 12.004], [2.208, 3.102, 15.136], [0.986, 3.529, 7.282], [6.335, 0.138, 7.289], [6.833, 5.349, 11.35], [4.359, 2.83, 10.916], [3.45, 8.221, 9.057], [4.907, 9.695, 5.397], [1.986, 2.421, 9.928], [9.073, 8.654, 8.253], [0.274, 3.144, 17.292], [1.929, 5.88, 11.602], [5.459, 0.687, 11.965], [0.508, 5.441, 10.946], [5.875, 0.945, 14.818], [4.021, 2.066, 13.613], [6.315, 6.752, 10.723], [9.362, 3.22, 14.034], [2.906, 4.952, 10.653], [10.06, 4.912, 9.723], [6.342, 1.71, 7.644], [2.511, 9.424, 8.467], [1.383, 8.343, 5.957], [2.547, 5.735, 13.103], [2.467, 2.821, 7.404], [5.47, 8.047, 7.337], [5.261, 2.635, 6.828], [8.291, 3.955, 13.061], [9.355, 0.16, 6.594], [1.267, 4.969, 6.608], [10.402, 2.577, 6.518], [9.43, 6.233, 8.994], [3.481, 10.419, 5.809], [10.253, 1.352, 8.768], [1.823, 10.326, 9.582], [5.428, 6.422, 9.398], [2.72, 5.62, 6.287], [2.459, 2.379, 13.739], [8.923, 4.042, 10.445], [5.89, 1.61, 9.241], [5.423, 7.542, 11.767], [2.857, 3.337, 10.93], [7.583, 8.795, 6.008], [6.082, 9.27, 6.473], [5.662, 1.883, 10.83], [4.919, 0.693, 13.545], [9.022, 7.71, 9.537], [2.229, 6.995, 5.523], [0.281, 1.002, 11.239], [9.071, 9.065, 6.665], [2.196, 9.582, 5.238], [0.877, 0.596, 16.653], [1.453, 8.596, 7.563], [3.56, 4.339, 5.621], [7.582, 7.652, 10.24], [3.37, 10.364, 7.449], [10.06, 8.356, 10.61], [4.518, 7.212, 8.346], [3.714, 2.834, 6.307], [0.316, 9.557, 12.901], [1.856, 7.368, 15.215], [0.299, 0.696, 12.791], [7.748, 4.044, 11.557], [2.09, 3.16, 12.371], [0.96, 1.179, 9.815], [6.944, 2.684, 11.331], [3.457, 1.497, 5.378], [0.27, 9.825, 20.735], [3.774, 2.051, 20.943], [1.936, 5.89, 18.986], [8.846, 5.815, 18.466], [5.448, 3.502, 19.24], [7.273, 0.579, 22.324], [4.83, 6.654, 14.807], [7.269, 9.825, 20.737], [0.003, 4.363, 14.228], [3.507, 6.032, 17.062], [2.146, 3.41, 18.988], [5.521, 6.986, 22.755], [7.146, 4.566, 18.696], [3.772, 0.578, 22.322], [8.84, 2.202, 17.298], [7.294, 9.93, 18.548], [0.069, 6.267, 14.75], [2.021, 8.416, 21.22], [9.022, 3.17, 21.239], [9.02, 4.544, 22.709], [2.022, 1.729, 22.759], [9.094, 7.446, 17.349], [5.522, 8.416, 21.219], [0.39, 10.107, 18.571], [2.123, 2.178, 17.257], [5.603, 1.716, 16.685], [1.947, 7.28, 17.53], [3.851, 4.685, 18.626], [3.795, 10.044, 18.601], [7.27, 5.836, 22.334], [3.771, 5.836, 22.333], [5.468, 0.697, 18.456], [9.02, 6.985, 22.755], [5.52, 9.79, 22.686], [7.335, 8.444, 17.14], [2.019, 4.544, 22.708], [5.522, 3.168, 21.24], [3.989, 9.849, 13.827], [10.237, 7.075, 12.98], [9.202, 0.663, 18.641], [0.271, 5.835, 22.332], [4.001, 3.384, 17.0], [3.769, 4.576, 20.754], [0.272, 0.579, 22.323], [5.462, 8.727, 19.016], [8.782, 2.778, 15.429], [7.41, 0.722, 16.956], [0.27, 4.577, 20.753], [5.521, 4.544, 22.708], [7.272, 4.578, 20.753], [8.891, 6.882, 15.466], [0.272, 2.054, 20.944], [9.024, 9.788, 22.688], [2.02, 6.985, 22.753], [2.027, 8.667, 19.096], [3.771, 7.299, 20.938], [0.27, 7.299, 20.936], [9.022, 8.415, 21.22], [5.721, 5.859, 18.245], [8.964, 3.383, 19.078], [2.023, 3.168, 21.239], [9.022, 1.728, 22.761], [7.271, 7.299, 20.937], [7.273, 2.054, 20.945], [3.608, 0.789, 16.618], [1.668, 0.935, 13.685], [0.258, 4.677, 18.598], [5.524, 1.728, 22.762], [2.022, 9.791, 22.688], [3.483, 8.729, 16.995], [9.039, 8.683, 19.086], [3.766, 9.824, 20.735], [5.363, 7.465, 16.846], [9.767, 1.75, 13.385], [3.342, 5.129, 15.145], [2.207, 9.818, 15.443], [0.415, 5.963, 16.933], [1.88, 7.587, 11.604], [7.009, 3.231, 17.207], [3.946, 7.718, 13.16], [2.122, 0.759, 18.837], [0.317, 8.603, 17.139]]}, "structure_after_r2SCAN": {"cell_angstrom": [10.5, 10.5, 28.0], "elements": "Si O O O O Si O Si O O O O O O O O Si O O O O Si Si O Si Si Si Si O O O O O O O O O Si O O O Si Si O O O Si O Si Si Si Si O O Si O O O O O O O Si Si O O Si Si O Si O O O O O O O Hf O O O O O O Hf Hf Hf Hf Hf Hf Hf O O Hf Hf Hf Hf Hf Hf Hf Hf Hf Hf O O O O O Hf O O O Hf O O Hf O O O O O O O O O O O O O Hf O O Hf O O O O O Hf O O O O O Dy O Dy Dy O O O Dy O O", "tags": "0000011001100101111111111000100010000001101111100111010010010100111111102211121211121211122221211111122122122111212211122212221222112222111221121111111111", "positions_angstrom": [[9.438, 1.567, 7.374], [3.667, 6.087, 7.534], [10.252, 8.343, 5.754], [7.912, 2.169, 7.527], [0.241, 3.894, 8.655], [0.263, 8.13, 11.997], [2.109, 3.011, 15.109], [0.986, 3.529, 7.282], [6.335, 0.138, 7.289], [6.786, 5.353, 11.36], [4.319, 2.84, 10.898], [3.45, 8.221, 9.057], [4.907, 9.695, 5.397], [1.958, 2.407, 9.92], [9.073, 8.654, 8.253], [0.177, 3.111, 17.236], [1.832, 5.816, 11.668], [5.385, 0.675, 11.927], [0.436, 5.342, 10.982], [5.814, 0.928, 14.765], [3.944, 2.041, 13.599], [6.281, 6.759, 10.734], [9.328, 3.213, 13.994], [2.853, 4.951, 10.705], [10.015, 4.887, 9.714], [6.342, 1.71, 7.644], [2.511, 9.424, 8.467], [1.383, 8.343, 5.957], [2.447, 5.671, 13.181], [2.467, 2.821, 7.404], [5.47, 8.047, 7.337], [5.261, 2.635, 6.828], [8.306, 3.97, 12.993], [9.355, 0.16, 6.594], [1.267, 4.969, 6.608], [10.402, 2.577, 6.518], [9.43, 6.233, 8.994], [3.481, 10.419, 5.809], [10.253, 1.352, 8.768], [1.826, 10.317, 9.588], [5.422, 6.417, 9.393], [2.72, 5.62, 6.287], [2.371, 2.323, 13.702], [8.823, 4.023, 10.351], [5.877, 1.622, 9.234], [5.355, 7.541, 11.758], [2.813, 3.329, 10.924], [7.583, 8.795, 6.008], [6.082, 9.27, 6.473], [5.617, 1.885, 10.816], [4.855, 0.664, 13.505], [9.0, 7.703, 9.533], [2.229, 6.995, 5.523], [0.232, 0.957, 11.217], [9.071, 9.065, 6.665], [2.196, 9.582, 5.238], [0.792, 0.561, 16.58], [1.453, 8.596, 7.563], [3.56, 4.339, 5.621], [7.564, 7.646, 10.248], [3.37, 10.364, 7.449], [10.05, 8.357, 10.584], [4.518, 7.212, 8.346], [3.714, 2.834, 6.307], [0.216, 9.516, 12.896], [1.72, 7.555, 15.092], [0.22, 0.648, 12.763], [7.702, 4.044, 11.516], [2.024, 3.127, 12.351], [0.945, 1.159, 9.818], [6.878, 2.686, 11.36], [3.457, 1.497, 5.378], [0.171, 9.824, 20.642], [3.676, 2.05, 20.85], [1.861, 5.891, 18.898], [8.753, 5.79, 18.334], [5.347, 3.495, 19.144], [7.174, 0.578, 22.231], [4.817, 6.606, 14.738], [7.17, 9.823, 20.644], [-0.017, 4.326, 14.209], [3.376, 5.954, 16.891], [2.079, 3.403, 18.867], [5.422, 6.984, 22.662], [7.05, 4.555, 18.608], [3.674, 0.576, 22.229], [8.742, 2.183, 17.224], [7.203, 9.899, 18.466], [0.071, 6.246, 14.694], [1.922, 8.415, 21.126], [8.923, 3.168, 21.146], [8.921, 4.542, 22.616], [1.924, 1.728, 22.666], [8.995, 7.437, 17.238], [5.423, 8.414, 21.126], [0.299, 10.081, 18.497], [2.02, 2.137, 17.176], [5.518, 1.683, 16.646], [1.872, 7.266, 17.425], [3.758, 4.674, 18.531], [3.704, 10.03, 18.518], [7.172, 5.834, 22.241], [3.672, 5.835, 22.24], [5.391, 0.672, 18.411], [8.922, 6.983, 22.662], [5.421, 9.789, 22.593], [7.239, 8.42, 17.041], [1.92, 4.542, 22.615], [5.424, 3.166, 21.147], [3.92, 9.825, 13.782], [10.144, 7.006, 12.91], [9.12, 0.642, 18.559], [0.172, 5.834, 22.239], [3.985, 3.364, 16.874], [3.67, 4.574, 20.661], [0.173, 0.578, 22.23], [5.362, 8.701, 18.92], [8.68, 2.773, 15.358], [7.322, 0.697, 16.891], [0.171, 4.576, 20.66], [5.422, 4.542, 22.615], [7.173, 4.576, 20.66], [8.874, 6.868, 15.36], [0.173, 2.053, 20.851], [8.925, 9.787, 22.594], [1.921, 6.984, 22.66], [1.95, 8.65, 19.003], [3.673, 7.298, 20.845], [0.172, 7.297, 20.843], [8.923, 8.413, 21.127], [5.606, 5.834, 18.129], [8.856, 3.377, 18.987], [1.924, 3.166, 21.146], [8.924, 1.726, 22.668], [7.172, 7.297, 20.844], [7.174, 2.052, 20.852], [3.54, 0.758, 16.59], [1.616, 0.873, 13.617], [0.17, 4.67, 18.497], [5.425, 1.727, 22.669], [1.924, 9.789, 22.595], [3.409, 8.697, 16.912], [8.928, 8.657, 18.999], [3.668, 9.823, 20.642], [5.269, 7.453, 16.762], [9.727, 1.728, 13.365], [3.569, 4.87, 15.08], [2.108, 9.778, 15.353], [0.366, 5.939, 16.836], [1.815, 7.523, 11.636], [6.913, 3.215, 17.125], [3.852, 7.676, 13.158], [2.019, 0.745, 18.77], [0.216, 8.569, 17.091]]}, "notes_on_the_results": {"known_limit": "Where our DFT code holds a lanthanide's 4f shell in the core, it uses pslibrary's PAW files with an added f projector. That projector was set by agreement with VASP, so a repeat in VASP isn't wholly independent. "}, "run_times": ["melt and quench of 2 cells with the learned potential PET-MAD, 64 runs (154 atoms): 2,453 to 8,651 s each on 4 vCPUs (AMD EPYC, Intel Xeon).", "r²SCAN relaxation in our DFT code, 128 runs (154 atoms): 119 to 1,497 s each on 16 vCPUs (AMD EPYC, Intel Xeon).", "HSE06 single point in our DFT code, 4 runs (154 atoms): 420 to 805 s each on 16 vCPUs (AMD EPYC, Intel Xeon)."]}